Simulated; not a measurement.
{"formula": "La3ScAl8", "space_group": "P3m1", "property": "optical response and colour of a metal", "method": {"name": "r²SCAN", "program": "dft", "known_error": "In our tests on 21 metals, its reflectance near 633 nm missed the measured one by 4 percentage points in the median, but by 19 to 28 in copper, TiN and AuAl₂, and in an earlier test by 38 in VN."}, "notes": ["The spectrum is that of independent particles, without local fields or spin–orbit coupling. The free electrons' damping isn't calculated, but taken as 0.1 eV. The transitions between bands are smeared by 0.1 eV, and their lifetimes, which would smooth peaks and dips, are left out.", "A reflectance is a flat surface's at normal incidence, and the colour is that of its mirror reflection in daylight. They and ε are means over polarisations. The film is free-standing and has that mean ε, and the sunlight is AM1.5G. The sphere is far smaller than the wavelength, and a value for a range is a mean over photon energy.", "r²SCAN misplaces the f levels of La, so the transitions from or to them are unreliable.", "The lowest plasmon is taken as the first energy at which ε₁ rises through zero with an ε₂ under 2, or under 5 if that zero is sharp. The strongest peak of energy loss can lie far higher. Over 8 eV ε₁ often grazes zero, so the plasmon can be many eV wide, and another zero could have counted. Its energy hasn't been tested against measurement."], "caution": "The crystal's structure or ground state is in some doubt; see the notes after the results.", "values": {"unscreened_plasma_energy_of_free_electrons_eV": 3.22, "least_unscreened_plasma_energy_over_polarisations_eV": 3.13, "polarisation_of_plasmon_and_onset": "none, as they are those of the mean ε", "lowest_plasmon_eV": 13.39, "interband_onset_eV": null, "reflectance_percent": {"450 nm": 64, "550 nm": 62, "633 nm": 62, "650 nm": 61}, "permittivity_at_633_nm": {"ε1": -1.9, "ε2": 31}, "interband_ε2": {"0.5 eV": 85, "0.75 eV": 51, "1 eV": 40, "1.25 eV": 35, "1.5 eV": 31, "2 eV": 31, "3 eV": 16, "5 eV": 8.2}, "plasmonic_quality_−ε1/ε2_at_633_nm": 0.06, "colour_CIELAB": {"L*": 83, "a*": 0, "b*": -1, "C*": 1}, "sunlight_absorbed_by_an_opaque_piece_percent": 37, "daylight_through_a_10_nm_film_percent": 15, "width_of_hyperbolic_range_eV": 0.0, "absorption_of_a_small_sphere_in_water_um2_per_um3": {"400 to 700 nm": 11, "700 to 1350 nm": 4.1}, "mean_interband_ε2_from_800_to_2500_nm": 45}, "structure": {"cell": {"a": 5.647, "c": 9.316}, "sites": [["La", "1a", 0, 0, 0], ["La", "1a", 0, 0, 0.3608], ["La", "1b", "1/3", "2/3", 0.4978], ["Sc", "1b", "1/3", "2/3", 0.8638], ["Al", "1c", "2/3", "1/3", 0.4378], ["Al", "1c", "2/3", "1/3", 0.9304], ["Al", "3d", 0.4959, 0.5041, 0.1746], ["Al", "3d", 0.8364, 0.1636, 0.6901]], "relaxed_in": "r²SCAN", "starting_structure": "a calculated one from the Alexandria database"}, "ground_state": {"method": "r²SCAN", "program": "dft", "energy_above_hull_meV_per_atom": 52, "magnetic_order": "none"}, "notes_on_the_results": {"notes": ["The free electrons' plasma energy is 3.22 eV (3.1 across c and 3.4 along c). The mean ε₁ first rises through zero at 1.30 eV, but with an ε₂ of 35 that is too damped to count as a plasmon. The lowest zero that is sharp, or has little loss, is the plasmon at 13.39 eV.", "The mean ε₂ of the transitions between bands is already over 1 at 0.3 eV, the lowest energy that is looked at, so no onset is given. A clear window, in which it stays under 1 just above the plasmon, is looked for only where the plasmon lies under 5 eV.", "The absorption of a small sphere of it in water has no strong, clear peak between 0.5 and 5 eV, but rises to 62 μm² per μm³ by 5 eV. The sphere's plasmon needs ε₁ near −3.5 and a small ε₂.", "From 1.04 eV to 1.90 eV, ε₁ is negative for one polarisation and positive for another. But to count as hyperbolic it has to be larger in size than ε₂ in both, and no such range is 0.05 eV wide. Within that stretch it comes nearest at 1.56 eV, where ε is 4.3 + 31i across c and −4.1 + 29i along c.", "The remaining notes are on the crystal's structure and ground state.", "Another structure of this formula, one from the Materials Project in space group R3m, lies 14 meV per atom below the crystal."]}, "run_times": {"this_property": ["r²SCAN single point with independent-particle optics (12 atoms, 288 k-points, 150 bands, k·p interpolation between the k-points): 2.3 min on 4 vCPUs (AMD EPYC)."]}}